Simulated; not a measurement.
{"formula": "Li2Mn3SnO8", "space_group": "Cmc2_1", "property": "Mössbauer parameters", "of": {"nucleus": "119Sn"}, "method": {"name": "r²SCAN", "program": "dft", "known_error": "In our tests its isomer shifts missed 27 measured ones by 0.12 mm/s on average, and its splittings were typically a quarter off, and too large for tin(II)."}, "notes": ["The parameters are for atoms at rest. Velocities are for the γ ray of 23.87 keV. They are calculated without the U, on the structure and in the magnetic order that r²SCAN+U gave. The splitting has the sign of eQVzz, for the excited level's tabulated quadrupole moment Q of −132 mb (Stone, IAEA, INDC(NDS)-0833, 2021).", "The hyperfine field rests on the calculated magnetic order, leaves out its orbital and dipolar parts, and isn't given as a value. At Sb in Pd₂MnSb it was 15% too large (Phys. Rev. C 13, OSTI 7362589).", "The isomer shift is against CaSnO₃ or SnO₂, from the density at the nucleus by a straight line that is fitted to the measured shifts of 27 sites. How well it ranks similar crystals hasn't been tested.", "Spin–orbit coupling is left out, which can move the gradients at and beside Sn. In our tests it moved some heavy elements' by next to nothing, and Bi's in Bi₂Se₃ by over half.", "The gradients are those of the magnetic state, whose order, uneven filling of the orbitals or slight distortion can give a site a gradient or an asymmetry that the structure's symmetry forbids.", "The remaining notes are on the crystal's structure and ground state.", "In our tests on oxides, the gap in r²SCAN with a U missed measured ones by 0.5 eV on average, and was about as often too wide as too narrow.", "r²SCAN+U can choose the wrong magnetic order, or give one to a crystal that really has none."], "caution": "The crystal's structure or ground state is in some doubt; see the notes after the results.", "values": {"sites": {"Sn": {"isomer_shift_mm_per_s": 0.22, "quadrupole_splitting_mm_per_s": -0.67, "Vzz_1e21_V_per_m2": 7.97, "asymmetry": 0.31, "Vzz_axis": "towards a neighbouring O", "contact_hyperfine_field_T": null}}}, "structure": {"cell": {"a": 5.736, "b": 10.485, "c": 9.636}, "sites": [["Li", "4a", 0, 0.0118, 0], ["Li", "4a", 0, 0.3473, 0.0944], ["Mn", "4a", 0, 0.1718, 0.7771], ["Mn", "8b", 0.2469, 0.4179, 0.7766], ["Sn", "4a", 0, 0.3156, 0.5012], ["O", "4a", 0, 0.0072, 0.6875], ["O", "4a", 0, 0.1454, 0.3924], ["O", "4a", 0, 0.332, 0.8761], ["O", "4a", 0, 0.4718, 0.6501], ["O", "8b", 0.2222, 0.2403, 0.6529], ["O", "8b", 0.2361, 0.0993, 0.8958]], "relaxed_in": "r²SCAN+U (U = 1.7 eV on Mn)", "starting_structure": "a calculated one from the Alexandria database"}, "ground_state": {"method": "r²SCAN+U", "program": "dft", "energy_above_hull_meV_per_atom": 11, "magnetic_order": "ferrimagnetic", "kind_of_order_is_decided_in_this_method": false}, "notes_on_the_results": {"notes": ["At Sn the calculation gives a contact hyperfine field of +18.1 T, counted as positive along the crystal's net spin moment.", "By Löwdin's projections, Sn's valence shell holds 0.84 s and 1.48 p electrons, of which the p orbital along the axis of Vzz holds 0.49 electrons, and the two across it 0.50 each on average. These counts move charge from anions to cations, so they compare only between sites with like neighbours, and to about 0.03 electron. In our tests an imbalance of under 0.2 electron followed the gradient poorly. In a few test crystals an s electron was worth about +3.6 mm/s of shift, and a p electron −0.4.", "The remaining notes are on the crystal's structure and ground state.", "Learned potentials relaxed some other structures of this formula and put them higher, and DFT didn't calculate them, so one may still be lower.", "The magnetic order is undecided, since the lowest states are too close to rank with confidence.", "The electrons with a U may settle in several states, and this is the lowest that a search found in this cell."]}, "run_times": {"this_property": ["r²SCAN single point, 3 runs (28 atoms, spin-polarised): from 31 s (32 k-points) to 53 s (128 k-points) on 16 vCPUs, summing to 2.2 min.", "r²SCAN single point with electric field gradients (28 atoms, 128 k-points, spin-polarised): 93 s on 16 vCPUs (Intel Xeon).", "Together these used 60 vCPU-minutes."]}}